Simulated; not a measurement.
{"formula": "SrZrO3", "space_group": "P4/mbm", "property": "electric field gradients and quadrupole couplings", "method": {"name": "r²SCAN", "program": "dft", "known_error": "In our tests on 74 crystals, 83 quadrupole couplings of various elements lay typically 10% from the measured ones, and within 25% four times in five, though small ones can be far off."}, "notes": ["The gradients are for atoms at rest. Vzz is the tensor's principal value of largest size. A coupling is the size of eQVzz/h, for the isotope's tabulated quadrupole moment Q (Stone, IAEA, INDC(NDS)-0833, 2021). A site's number counts its element's sites in the structure's order.", "The remaining notes are on the crystal's structure and ground state.", "The gap in r²SCAN is typically 20 to 30% too narrow, by our tests."], "caution": "Some of these results are doubtful; see the notes after them.", "structure": {"cell": {"a": 5.775, "c": 4.185}, "sites": [["Sr", "2c", 0, 0.5, 0.5], ["Zr", "2a", 0, 0, 0], ["O", "2b", 0, 0, 0.5], ["O", "4g", 0.1941, 0.6941, 0]], "relaxed_in": "r²SCAN", "starting_structure": "a calculated one from the Materials Project"}, "values": {"sites": {"Sr": {"Vzz_1e21_V_per_m2": 8.89, "asymmetry": 0.51, "isotope": "87Sr", "quadrupole_coupling_size_MHz": 65.5, "highest_NQR_line_MHz": 10.7}, "Zr": {"Vzz_1e21_V_per_m2": 0.39, "asymmetry": 0.0, "isotope": "91Zr", "quadrupole_coupling_size_MHz": 1.66, "highest_NQR_line_MHz": 0.497}, "O1": {"Vzz_1e21_V_per_m2": -1.83, "asymmetry": 0.0, "Vzz_axis": "along c (towards a neighbouring Zr)", "isotope": "17O", "quadrupole_coupling_size_MHz": 1.13, "highest_NQR_line_MHz": 0.34}, "O2": {"Vzz_1e21_V_per_m2": 0.99, "asymmetry": 0.92, "Vzz_axis": "along c", "isotope": "17O", "quadrupole_coupling_size_MHz": 0.615, "highest_NQR_line_MHz": 0.165}}}, "measured": ["Measured on SrZrO3 (Pnma): field gradient asymmetry 0.62 (for Sr, by nuclear magnetic resonance).", "Measured on SrZrO3 (Pnma): quadrupole coupling 31.2 MHz (for Sr, for ⁸⁷Sr, by nuclear magnetic resonance)."], "ground_state": {"method": "r²SCAN", "program": "dft", "energy_above_hull_meV_per_atom": 17, "magnetic_order": "none"}, "notes_on_the_results": {"notes": ["By Löwdin's projections, O1's p orbital along the axis of Vzz holds 1.66 electrons, and the two across it 1.67 each on average; O2's p orbital along the axis of Vzz holds 1.67 electrons, and the two across it 1.67 each on average. These counts move charge from anions to cations, so they compare only between sites with like neighbours, and to about 0.03 electron. In our tests an imbalance of under 0.2 electron followed the gradient poorly.", "Where the asymmetry is near 1, Vzz's sign and axis say little.", "The remaining notes are on the crystal's structure and ground state.", "The crystal lies 17 meV per atom above another structure of this formula, a measured one (COD 1528398) in space group Pnma."]}, "run_times": {"this_property": ["r²SCAN single point with electric field gradients (10 atoms, 300 k-points): 8 s on 4 vCPUs (AMD EPYC).", "r²SCAN single point (10 atoms, 300 k-points): 11 s on 4 vCPUs (AMD EPYC).", "Together these used 76 vCPU-seconds."]}}